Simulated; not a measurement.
{"material": "amorphous Al₇₈Mg₂₂ oxide", "family": "silicate glasses and oxynitrides", "design": {"base": "Al", "second": "Mg", "second_percent": 22, "third": null, "third_percent": 0, "fourth": null, "fourth_percent": 0, "nitrogen": 0}, "nominal_atomic_percent": {"Al": 32.64, "Mg": 9.21, "O": 58.16}, "method": "One cell of this glass, which learned potentials quenched from the melt and DFT then relaxed. One cell's values scatter about the glass's. Springs kept the hot anions from pairing. So fast a quench leaves more disorder than a real glass has, and the composition may really crystallise or unmix. VASP then calculated the cells in r²SCAN+rVV10 at one k-point, without spin. A cell counts as relaxed if no force is over 0.15 eV/Å. A learned potential proposes how the ions follow a strain or a field, and directions in which it slides are pinned. That can leave one cell's modulus a fifth too high. The moduli are Voigt's averages, an upper bound. Neighbours are counted within 1.32 times the cation's usual distance to its three nearest anions, and their means are over the cations. The mean bond length averages each kind of bond's median. The formation energy is from the elements' crystals and molecules, whose runs had their own cutoff and k-meshes, with no correction. The electrons' responses are plain r²SCAN's. The spectrum is of independent electrons on a finer mesh, with the empty bands raised by HSE06's shift. Tauc's line is fitted where α is 30,000 to 200,000 per cm, and no gap is given where it ends well below the cells' lowest transitions. The index is at 633 nm, from ε∞ in a finite field, with that spectrum's dispersion.", "check_against_measurements": {"summary": "Against measurements on dense films and bulk glasses of oxides and oxynitrides, this method's mean error, and its root-mean-square error in a change, were: density 1% low and 5% (45 cases); Young's modulus 18% low and 21% (29 cases); index 1% high and 3% (34 cases); dielectric constant κ 3% low and 37% (76 cases); Tauc gap 13% low and 23% (31 cases, and 1 with no value). Over amorphous materials of all sorts, they were 1% high and 2% for 50 bond lengths, and 1% high and 13% for 53 coordination numbers. No formation energy or thermal conductivity was compared.", "properties": {"density": {"bar": "met", "least_change_taken_as_resolved": "12%"}, "Young's modulus": {"bar": "missed, with an error in a change of 21% (23% among films), against a bar of 11% and 64% for predicting no change", "least_change_taken_as_resolved": "26%"}, "refractive index": {"bar": "missed, with an error in a change of 4.1% among films, against a bar of 3.5% and 19% for predicting no change", "least_change_taken_as_resolved": "7%"}, "dielectric constant κ": {"bar": "missed, with an error in a change of 37% (45% among films), against a bar of 15% and 90% for predicting no change", "least_change_taken_as_resolved": "57%"}, "Tauc gap": {"bar": "missed, with an error in a change of 23%, against a bar of 9% and 39% for predicting no change", "least_change_taken_as_resolved": "26%"}, "mean bond length": {"bar": "missed, with an error in a change of 2.7% among films, against a bar of 2% and 22% for predicting no change", "least_change_taken_as_resolved": "4%"}, "mean coordination number": {"bar": "missed, with an error in a change of 13% (15% among films), against a bar of 10% and 69% for predicting no change", "least_change_taken_as_resolved": "17%"}}}, "atoms_in_the_cell": {"Al": 32, "Mg": 9, "O": 57}, "density_g_per_cm3": 3.049, "youngs_modulus_gpa": 150.294, "mean_coordination": 4.585, "mean_bond_length_angstrom": 1.863, "formation_energy_ev_per_atom": -3.182, "static_dielectric_constant": 8.015, "refractive_index": 1.66, "tauc_gap_ev": 5.202, "bulk_modulus_gpa": 119.388, "shear_modulus_gpa": 58.245, "electronic_dielectric_constant": 2.713, "hse06_gap_between_levels_at_gamma_ev": 5.165, "failures": [], "structure_from_the_learned_potential": {"cubic_cell_side_angstrom": 10.282, "positions_angstrom": {"Al": [[6.25, 6.522, 0.904], [0.167, 3.801, 1.512], [6.235, 0.213, 8.715], [9.123, 5.623, 10.049], [3.15, 9.09, 1.183], [2.764, 2.365, 3.058], [7.617, 7.287, 5.937], [6.381, 9.703, 1.48], [0.585, 7.542, 8.102], [5.777, 6.049, 8.495], [4.854, 2.895, 7.778], [9.447, 10.107, 1.65], [10.114, 9.569, 5.873], [2.152, 4.973, 7.252], [3.121, 10.212, 5.535], [3.083, 9.68, 8.316], [3.297, 6.812, 9.343], [6.055, 1.473, 4.951], [4.197, 4.185, 5.485], [9.468, 10.171, 8.868], [1.839, 4.709, 4.075], [8.654, 1.667, 6.613], [9.816, 4.736, 6.401], [5.013, 8.078, 6.883], [4.202, 1.294, 0.236], [7.48, 2.264, 2.018], [5.191, 8.993, 3.867], [0.001, 2.977, 8.936], [2.763, 3.859, 10.121], [8.235, 8.274, 3.594], [1.252, 10.145, 3.538], [5.831, 6.402, 3.978]], "Mg": [[3.551, 6.22, 2.115], [7.076, 3.423, 9.412], [6.961, 4.321, 6.227], [5.068, 3.651, 2.134], [1.561, 2.187, 6.397], [9.947, 2.473, 3.952], [0.795, 7.286, 1.869], [7.779, 7.884, 9.284], [2.616, 7.321, 4.822]], "O": [[4.649, 9.4, 2.083], [2.59, 0.618, 7.092], [3.504, 3.702, 3.928], [4.266, 6.664, 7.715], [3.421, 4.476, 1.283], [3.499, 8.58, 6.055], [4.328, 7.388, 3.664], [10.184, 0.743, 2.972], [6.431, 2.313, 3.444], [0.735, 6.143, 7.026], [6.712, 7.349, 7.661], [6.828, 9.263, 3.224], [6.466, 3.111, 0.888], [0.778, 3.666, 7.523], [10.127, 1.088, 5.739], [3.298, 3.526, 6.954], [4.935, 6.439, 10.029], [2.224, 8.104, 8.549], [2.488, 5.239, 9.011], [9.63, 7.109, 9.267], [1.31, 9.15, 4.987], [7.792, 9.73, 8.72], [4.739, 0.224, 4.756], [4.894, 9.505, 8.024], [5.572, 5.239, 5.225], [1.859, 9.155, 2.311], [2.301, 1.149, 4.303], [0.502, 4.036, 5.031], [8.984, 3.993, 9.409], [7.36, 5.866, 9.97], [10.237, 9.15, 7.58], [7.36, 0.82, 5.893], [5.688, 0.38, 0.099], [9.475, 1.547, 8.267], [7.844, 0.58, 1.51], [8.611, 3.343, 6.282], [1.817, 6.253, 3.25], [6.005, 8.038, 5.4], [6.255, 1.894, 8.299], [2.768, 5.44, 5.564], [3.87, 2.631, 9.37], [6.886, 8.147, 0.778], [1.3, 3.344, 2.804], [7.578, 6.716, 4.033], [3.105, 10.213, 10.043], [8.397, 5.795, 6.424], [9.469, 8.458, 2.387], [1.082, 3.129, 0.056], [8.808, 8.551, 5.299], [2.77, 7.408, 0.717], [10.189, 10.022, 0.104], [5.672, 5.683, 2.325], [9.028, 3.082, 2.253], [10.169, 5.511, 1.169], [5.365, 2.791, 5.96], [3.784, 1.86, 1.807], [5.939, 4.38, 8.04]]}}, "structure_relaxed_by_dft": {"cubic_cell_side_angstrom": 10.279, "positions_angstrom": {"Al": [[6.251, 6.52, 0.907], [0.169, 3.796, 1.512], [6.239, 0.203, 8.708], [9.12, 5.626, 10.041], [3.153, 9.085, 1.191], [2.765, 2.369, 3.057], [7.612, 7.283, 5.931], [6.378, 9.699, 1.483], [0.588, 7.545, 8.101], [5.783, 6.048, 8.502], [4.85, 2.89, 7.777], [9.443, 10.112, 1.653], [10.112, 9.567, 5.871], [2.148, 4.973, 7.252], [3.122, 10.209, 5.537], [3.084, 9.678, 8.328], [3.299, 6.806, 9.337], [6.05, 1.474, 4.946], [4.19, 4.184, 5.487], [9.476, 10.168, 8.873], [1.831, 4.709, 4.074], [8.648, 1.663, 6.615], [9.805, 4.737, 6.396], [5.007, 8.065, 6.876], [4.213, 1.294, 0.242], [7.472, 2.271, 2.014], [5.19, 8.991, 3.87], [10.277, 2.981, 8.925], [2.761, 3.855, 10.119], [8.236, 8.269, 3.591], [1.252, 10.15, 3.541], [5.833, 6.396, 3.975]], "Mg": [[3.547, 6.213, 2.113], [7.071, 3.408, 9.395], [6.954, 4.318, 6.225], [5.07, 3.653, 2.125], [1.57, 2.178, 6.396], [9.931, 2.483, 3.954], [0.796, 7.289, 1.867], [7.773, 7.883, 9.282], [2.612, 7.317, 4.811]], "O": [[4.649, 9.401, 2.087], [2.601, 0.617, 7.101], [3.495, 3.706, 3.931], [4.267, 6.655, 7.715], [3.421, 4.473, 1.282], [3.503, 8.571, 6.032], [4.33, 7.379, 3.652], [10.174, 0.745, 2.984], [6.421, 2.31, 3.436], [0.727, 6.14, 7.031], [6.707, 7.351, 7.655], [6.829, 9.259, 3.226], [6.458, 3.107, 0.875], [0.775, 3.663, 7.513], [10.129, 1.09, 5.748], [3.295, 3.526, 6.956], [4.934, 6.447, 10.032], [2.229, 8.099, 8.543], [2.484, 5.234, 9.012], [9.63, 7.117, 9.268], [1.314, 9.156, 4.99], [7.801, 9.725, 8.72], [4.738, 0.226, 4.761], [4.891, 9.492, 8.023], [5.566, 5.236, 5.224], [1.867, 9.15, 2.326], [2.303, 1.156, 4.313], [0.484, 4.046, 5.021], [8.975, 4.0, 9.391], [7.356, 5.877, 9.952], [10.242, 9.153, 7.58], [7.362, 0.817, 5.877], [5.692, 0.37, 0.096], [9.466, 1.548, 8.272], [7.838, 0.585, 1.513], [8.603, 3.339, 6.287], [1.815, 6.254, 3.246], [5.999, 8.026, 5.392], [6.247, 1.886, 8.295], [2.757, 5.436, 5.564], [3.866, 2.627, 9.368], [6.887, 8.146, 0.779], [1.298, 3.339, 2.803], [7.577, 6.712, 4.026], [3.112, 10.209, 10.051], [8.386, 5.792, 6.419], [9.467, 8.459, 2.38], [1.08, 3.128, 0.05], [8.812, 8.541, 5.297], [2.768, 7.408, 0.712], [10.197, 10.03, 0.113], [5.671, 5.671, 2.322], [9.022, 3.083, 2.247], [10.173, 5.507, 1.16], [5.359, 2.789, 5.957], [3.792, 1.862, 1.811], [5.932, 4.376, 8.039]]}}, "run_times": ["melt and quench on the learned potential PET-MAD-S 1.6 (with VASP's single points, to correct its pressure), 6 runs (98 atoms): 5,177 to 6,874 s each on 4 vCPUs (AMD EPYC).", "r²SCAN+rVV10 relaxation in VASP, 6 runs (98 atoms): 170 to 338 s each on 16 vCPUs (AMD EPYC, Intel Xeon).", "r²SCAN response to a field in VASP, 4 runs (98 atoms): 381 to 921 s each on 16 vCPUs (AMD EPYC, Intel Xeon).", "r²SCAN+rVV10 force constants in VASP, 4 runs (98 atoms): 360 to 636 s each on 16 vCPUs (AMD EPYC, Intel Xeon).", "r²SCAN+rVV10 elastic constants in VASP, 6 runs (98 atoms): 518 to 887 s each on 16 vCPUs (AMD EPYC, Intel Xeon).", "HSE06 levels in VASP, 4 runs (98 atoms): 91 to 111 s each on 16 vCPUs (AMD EPYC, Intel Xeon).", "r²SCAN optical spectrum in VASP, 4 runs (98 atoms): 332 to 434 s each on 16 vCPUs (AMD EPYC)."]}